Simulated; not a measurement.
{"formula": "TlCuPu2S4", "space_group": "Cmcm", "property": "effective masses", "method": {"name": "r²SCAN without spin–orbit coupling or phonons, as the bare bands' conductivity masses, averaged over each edge's carriers at 300 K", "program": "The DFT code and BoltzTraP2 26.3.1"}, "notes": ["A carrier's mass is the harmonic mean over directions.", "The distance to the next band is the least at one k-point, among the states within 0.1 eV of the edge.", "The moments are held in their order, which a real crystal may have lost at 300 K. Another order, even of nearly the same energy, can halve or double a heavy mass.", "In reality an actinide's 5f bands are much changed by spin–orbit coupling and by correlation, which are left out, so the figures for any edge that is made of them are only a rough guide.", "The remaining notes are on the crystal's structure and ground state.", "A partly filled 5f shell has several states in r²SCAN, and a calculation can end in one that is up to 0.1 eV per atom above the lowest, with another gap and another ranking of the magnetic orders.", "r²SCAN puts the filled 5f levels of plutonium too high and the empty ones too low, so the real gap may be much wider than r²SCAN's.", "r²SCAN can choose the wrong magnetic order, or give one to a crystal that really has none."], "caution": "Some of these results are doubtful; see the notes after them.", "values": {"electron_mass_mₑ": 4.6, "electron_masses_by_direction_mₑ": {"along a": 1.7, "along c": 29, "along b": 40}, "electron_density_of_states_mass_mₑ": 5.5, "effective_density_of_conduction_states_at_300_K_per_cm3": 3.3e+20, "distance_to_the_next_conduction_band_of_its_spin_eV": 0.0, "hole_mass_mₑ": 3.0, "hole_masses_by_direction_mₑ": {"along a": 1.9, "along c": 2.4, "along b": 24}, "hole_density_of_states_mass_mₑ": 2.9, "effective_density_of_valence_states_at_300_K_per_cm3": 1.2e+20, "distance_to_the_next_valence_band_of_its_spin_eV": 0.0}, "structure": {"cell": {"a": 4.018, "b": 13.968, "c": 13.765}, "sites": [["Tl", "4c", 0, 0.1066, 0.25], ["Cu", "4c", 0, 0.8362, 0.25], ["Pu", "8f", 0, 0.3674, 0.0594], ["S", "4a", 0, 0, 0], ["S", "4c", 0, 0.4278, 0.25], ["S", "8f", 0, 0.2589, 0.6127]], "relaxed_in": "r²SCAN", "starting_structure": "a calculated one from the Alexandria database"}, "ground_state": {"method": "r²SCAN", "program": "dft", "energy_above_hull_meV_per_atom": 0, "magnetic_order": "antiferromagnetic"}, "notes_on_the_results": {"notes": ["The gap of these bands, 0.48 eV, is well under HSE06's, 1.55, so their edges may be other states than the real ones, or have other shapes.", "The magnetic cell is twice as large as the crystal's primitive cell. That folds the bands, so the next band can be the same one, brought from another wavevector.", "The remaining notes are on the crystal's structure and ground state.", "The ground state's moments on plutonium are the spins alone, without the orbital moments that spin–orbit coupling brings. The real moments on plutonium, and their order, may be quite different, or they may vanish.", "The ground state's band edges weren't searched for again with spin–orbit coupling, so its gap with that may be too wide."], "on_the_method": {"known_error": "We have no test on magnets or on bands as narrow as its electrons' and holes', whose masses depend strongly on the functional, and whose real carriers often hop as small polarons."}}, "run_times": {"this_property": ["r²SCAN single point with band energies, 7 runs (32 atoms, 120 k-points, spin-polarised): from 4.7 min (bands at 24 k-points) to 16 min (bands at 160 k-points) on 16 vCPUs, summing to 72 min.", "BoltzTraP2, band interpolation and Boltzmann transport (32 atoms, 40 bands, 252 irreducible k-points): 7 s on 4 vCPUs (AMD EPYC).", "Together these used 19 vCPU-hours."]}}